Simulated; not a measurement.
{"formula": "CdIn2Se4", "space_group": "P-42m", "property": "spin–orbit splittings at the band edges", "method": {"name": "r²SCAN with spin–orbit coupling", "program": "dft", "known_error": "In our tests on 11 semiconductors with no atom heavier than tellurium, r²SCAN's split-off energies were typically 5% under the measured ones (in Carrier and Wei, arXiv:cond-mat/0403409), while its gaps are usually too narrow, and its spin splittings have had only one test against measurement (Sakano et al., arXiv:1205.3005)."}, "notes": ["The bands, and so the gap, were made self-consistent with spin–orbit coupling, with no atom moved.", "The remaining notes are on the crystal's structure and ground state.", "The gap in r²SCAN+rVV10 is typically 20 to 30% too narrow, by our tests."], "values": {"r²SCAN_gap_without_the_coupling_eV": 1.39, "r²SCAN_gap_with_the_coupling_eV": 1.29, "valence_top_at": "Γ", "conduction_bottom_at": "Γ", "valence_spin_splitting_meV": 0, "valence_spin_splitting_coefficient_α_eV_Å": 0.06, "conduction_spin_splitting_meV": 0, "conduction_spin_splitting_coefficient_α_eV_Å": "under 0.05"}, "measured": ["The measured band gap is 1.55 eV, an indirect gap, at an unstated temperature, by photocurrent spectroscopy, taken here to be of the form with space group P-42m (from a paper on the web site osti.gov).", "A measured gap includes the effects of vibrations and of spin–orbit coupling, which usually narrow it, and an optical one is lower again by the exciton's binding. Where the gap is indirect, a value that isn't said to be direct or indirect may be the lowest direct gap.", "Measured: band gap 1.61 eV (α, 83 K, indirect, photoconductivity)."], "structure": {"cell": {"a": 5.797, "c": 5.953}, "sites": [["Cd", "1a", 0, 0, 0], ["In", "2f", 0.5, 0, 0.5], ["Se", "4n", 0.2747, 0.2747, 0.2323]], "relaxed_in": "r²SCAN+rVV10", "starting_structure": "a calculated one from the Materials Project"}, "ground_state": {"method": "r²SCAN+rVV10", "program": "dft", "energy_above_hull_meV_per_atom": 0, "magnetic_order": "none"}, "notes_on_the_results": {"notes": ["Without the coupling, neither edge is a threefold level that lies clear of the other bands, so no split-off energy is given.", "Spins at the valence edge: the band's two branches lie within 1 meV of each other. Near Γ they part by 2αk, with a linear coefficient α of 0.06 eV Å across [0 0 1] and next to nothing along it. The two branches carry next to no spin.", "Spins at the conduction edge: the band's two branches lie within 1 meV of each other. Near Γ they have no splitting that is linear in k, or one with a coefficient under 0.05 eV Å. The fit gives about 0.020, which is too small to be resolved here."]}, "run_times": {"this_property": ["r²SCAN single point, 2 runs (7 atoms): 10 s (48 k-points) and 16 s (200 k-points) on 4 vCPUs (AMD EPYC).", "r²SCAN single point with band energies, 4 runs (7 atoms, 48 k-points): from 11 s (bands at 7 k-points) to 21 s (bands at 54 k-points) on 4 vCPUs (AMD EPYC), summing to 55 s.", "r²SCAN+SOC single point with band energies (7 atoms, 48 k-points, with a search for the band edges over many further k-points): 29 s on 16 vCPUs (AMD EPYC).", "Together these used 13 vCPU-minutes."]}}